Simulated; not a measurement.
{"formula": "In3PuBr6", "space_group": "P2_1/c", "property": "magnetic ordering temperature, exchange couplings and magnons", "method": {"name": "r²SCAN+U (U = 1 eV on Pu) fit to collinear orders' energies, with a classical Monte Carlo", "program": "The DFT code and UppASD 6.0.2", "known_error": "Our tests had too few crystals with such spins to give its error."}, "notes": ["These values belong to the calculated collinear order, which may well not be the real one, and another order would have others.", "The couplings are from the energies of collinear orders, with the relaxed crystal held. 13 runs were made, in cells of up to 40 atoms. The k-meshes have 8 to 12 points.", "The Curie–Weiss temperature is much rougher than an ordering temperature, and can have the wrong sign where couplings compete.", "With the same couplings, quantum spins S would have mean-field and Curie–Weiss temperatures (S + 1)/S times as large as these classical ones.", "With a U the couplings and magnons may still be too strong. Classical spins order too low, which can hide that in the temperature.", "The remaining notes are on the crystal's structure and ground state.", "r²SCAN+U can choose the wrong magnetic order, or give one to a crystal that really has none."], "caution": "Some of these results are doubtful; see the notes after them.", "values": {"curie_temperature_K": null}, "structure": {"cell": {"a": 7.587, "b": 8.751, "c": 12.808, "beta": 120.54}, "sites": [["In", "2a", 0, 0, 0], ["In", "4e", 0.1953, 0.0858, 0.7308], ["Pu", "2d", 0.5, 0, 0.5], ["Br", "4e", 0.1359, 0.1595, 0.4572], ["Br", "4e", 0.2623, 0.7213, 0.4175], ["Br", "4e", 0.418, 0.0691, 0.2593]], "relaxed_in": "r²SCAN+U (U = 1 eV on Pu)", "starting_structure": "a calculated one from the Alexandria database"}, "ground_state": {"method": "r²SCAN+U", "program": "dft", "energy_above_hull_meV_per_atom": 12, "magnetic_order": "ferromagnetic", "kind_of_order_is_decided_in_this_method": false}, "notes_on_the_results": {"notes": ["The fit is too poor for any of the figures below to be given as a value. Such a misfit comes from couplings of more than two spins, from orbitals that are filled differently in different orders, or from longer couplings than could be fitted.", "They are fitted to E = −Σ J e·e over pairs of unit vectors, so a positive J favours parallel spins. There are 4 couplings, out to 8.8 Å, which take in those of longer bonds. Of the couplings, 3 are too small to tell from none, and taken as none. The fit misses the energies by 0.02 meV per spin, where those energies span 0.08 meV per spin. The spins are Pu 5.0 μB, by the orders' net moments. Spin–orbit coupling is left out, and the functional describes the f moments of Pu badly, so what follows may be far from the truth.", "The chief couplings in meV, each with the first atom's number of such neighbours: Pu–Pu +0.01 (4 at 7.76 Å).", "All of one atom's couplings add up to: Pu +0.05 meV.", "In the model this order is stable against every small turn, so no spiral, canting or other order lies lower.", "In a classical Monte Carlo (UppASD) it orders at 0.09 K, against 0.21 K in mean field. In one direction its order has next to no stiffness, since its layers or chains are hardly coupled or since couplings cancel, and a lone layer or chain of such spins never quite orders. So the Monte Carlo's figure is only an estimate: the temperature at which the order spreads across the finite sample that was simulated, or across one of its layers. Whether and where the real crystal orders would depend on its anisotropy and on quantum fluctuations, which are left out. The Curie–Weiss temperature is +0.21 K for these classical spins.", "Magnons, by UppASD's linear spin-wave theory without anisotropy: their band is 0.04 meV wide, and some spins twist almost freely, at least in one direction, so no stiffness is given for the long waves.", "The remaining notes are on the crystal's structure and ground state.", "The ground state's moments on plutonium are the spins alone, without the orbital moments that spin–orbit coupling brings. The real moments on plutonium, and their order, may be quite different, or they may vanish.", "The magnetic order is undecided, since the lowest states are too close to rank with confidence. The spins lie 7.6 Å or more apart and hardly couple, so they would be paramagnetic at all but the lowest temperatures.", "The gap depends on the order: in r²SCAN+U and on the same k-points, another state, with opposed spins and no net moment, has a gap that is 0.11 eV wider."]}, "run_times": {"this_property": ["r²SCAN+U single point, 12 runs (spin-polarised): from 33 s (20 atoms, 12 k-points) to 2.6 min (40 atoms, 9 k-points) on 16 vCPUs, summing to 18 min.", "r²SCAN+U single point (20 atoms, 12 k-points, spin-polarised): 1.7 min on 4 vCPUs (Intel Xeon).", "UppASD, classical Heisenberg Monte Carlo temperature scan with the model's ground state and spin waves (2 spins and 4 couplings per cell, supercells of some thousands of spins): 26 s on 16 vCPUs (AMD EPYC).", "Together these used 5.1 vCPU-hours."]}}